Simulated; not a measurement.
{"formula": "Gd3BiO4I4", "space_group": "Amm2", "property": "band gap", "method": {"name": "HSE06, without phonons or spin–orbit coupling, but for the values that name the coupling", "program": "dft", "known_error": "In our tests on 56 compounds of Tl, Pb or Bi, HSE06 without spin–orbit coupling missed the measured gap by 0.5 eV on average, and was usually too wide."}, "notes": ["Whether the gap is direct is judged in the zone of the magnetic cell, which is twice as large as the crystal's primitive cell and folds its bands.", "That is with the moments along c, and is only an estimate, since a magnet's band edges may be other states in the two methods.", "The remaining notes are on the crystal's structure and ground state.", "r²SCAN+rVV10 can choose the wrong magnetic order, or give one to a crystal that really has none."], "caution": "The crystal's structure or ground state is in some doubt; see the notes after the results.", "values": {"band_gap_eV": 3.91, "gap_type": "indirect", "least_direct_gap_eV": 3.99, "band_gap_with_spin_orbit_eV": 3.07}, "structure": {"cell": {"a": 3.966, "b": 7.95, "c": 18.392}, "sites": [["Gd", "2a", 0, 0, 0], ["Gd", "4e", 0.5, 0.2484, 0.1241], ["Bi", "2a", 0, 0, 0.4988], ["O", "2b", 0.5, 0, 0.063], ["O", "2b", 0.5, 0, 0.5629], ["O", "4d", 0, 0.2482, 0.5627], ["I", "2a", 0, 0, 0.2254], ["I", "2a", 0, 0, 0.7244], ["I", "4e", 0.5, 0.2404, 0.8978]], "relaxed_in": "r²SCAN+rVV10", "starting_structure": "a calculated one, made by putting other elements into a structure from the Materials Project or the Crystallography Open Database and relaxing it with the learned potential PET-OMat"}, "ground_state": {"method": "r²SCAN+rVV10", "program": "dft", "energy_above_hull_meV_per_atom": 5, "band_gap_eV": 3.27, "band_gap_with_spin_orbit_eV": 2.43, "magnetic_order": "antiferromagnetic", "kind_of_order_is_decided_in_this_method": false}, "notes_on_the_results": {"notes": ["The gap with spin–orbit coupling is HSE06's, less the 0.84 eV that the coupling takes from the gap in r²SCAN+rVV10 on this structure.", "The remaining notes are on the crystal's structure and ground state.", "The magnetic order is undecided, since the lowest states are too close to rank with confidence.", "The gap depends on the order: in r²SCAN+rVV10 and on the same k-points, another state, with a net moment of 7.0 μB per formula unit, has a gap that is 0.07 eV narrower.", "The ground state's band edges weren't searched for again with spin–orbit coupling, so its gap with that may be too wide."]}, "run_times": {"this_property": ["HSE06 single point with band energies (24 atoms, 15 k-points, bands at 11 k-points, spin-polarised): 1.8 min on 32 vCPUs (Intel Xeon)."]}}